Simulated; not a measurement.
{"formula": "RbYS2", "space_group": "R-3m", "property": "point defect", "of": {"defect": "Ba on Rb's site"}, "method": {"name": "r²SCAN+rVV10 supercell at one k-point, searched from several starting structures in PBEsol, corrected for its size, and set against HSE06's band edges", "program": "VASP 6.6.1, with our DFT code for the band edges and the permittivity, and pydefect 0.10.1 for the correction"}, "notes": ["Charges from +1 to −1 were calculated, in a supercell of 48 atoms whose images lie 11.4 Å apart. There, at one mean-value k-point, away from Γ, VASP relaxed nine defect structures with PBEsol, and then, with r²SCAN+rVV10, the best at each charge that the defect held. A relaxation stops, often at its first step in the second functional, once it is predicted to gain under 4 meV more in the first or 8 meV in the second, and that gain is counted. One that runs out of steps may have up to 50 meV left. The size correction (after Kumagai and Oba) uses a static permittivity of 7.2 to 12.4 by axis.", "The remaining notes are on the crystal's structure and ground state.", "The gap in r²SCAN+rVV10 is typically 20 to 30% too narrow, by our tests."], "caution": "Some of these results are doubtful; see the notes after them.", "values": {"host_band_gap_eV": 3.27, "stable_charges": [1, 0], "transition_levels": [{"charges": "+1/0", "above_valence_band_eV": 3.2, "below_conduction_band_eV": 0.07, "kind": "shallow donor"}], "formation_energy_with_fermi_level_at_valence_band_top_eV": {"+1": -2.55, "0": 0.64}, "formation_energy_with_fermi_level_in_mid_gap_eV": -0.92, "growth_for_these_energies": {"favours_the_defect": "most", "chemical_potentials_from_elements_at_0_K_eV": {"Ba": -1.45, "Rb": -0.66}, "in_equilibrium_with": ["solid BaS from the Materials Project", "solid YS from the Materials Project"]}}, "structure": {"cell": {"a": 4.046, "c": 22.828}, "sites": [["Rb", "3a", 0, 0, 0], ["Y", "3b", 0, 0, 0.5], ["S", "6c", 0, 0, 0.2313]], "relaxed_in": "r²SCAN+rVV10", "starting_structure": "a measured one from the Crystallography Open Database"}, "ground_state": {"method": "r²SCAN+rVV10", "program": "our DFT code", "energy_above_hull_meV_per_atom": 0, "magnetic_order": "none"}, "notes_on_the_results": {"notes": ["Aligned by the mean electrostatic potential, HSE06's valence-band top lies 0.37 eV below r²SCAN+rVV10's, and its conduction-band bottom 0.24 eV above r²SCAN+rVV10's, whose gap is 2.66 eV with the supercell's settings. Unless it is said below, a deep level stays put while those edges move, so its depth changes by that edge's shift.", "The level (+1/0) is shallow: no deeper state of its electron was found by a search that began in PBEsol, and a hydrogen-like model with a calculated band mass of 0.54 free-electron masses binds it by roughly 0.069 eV.", "At a charge of +1, it has 6 S at 3.20 Å, where Rb had 6 S at 3.30 Å.", "At a charge of −1 the extra electrons spread widely from each of the search's usual starting structures that settled in PBEsol, whose conduction band lies too low. So three distorted starting structures were relaxed again at a k-point where that band lies 0.25 eV higher. None gave a settled structure with those electrons localised in the gap. A DX centre isn't ruled out.", "With the Fermi level less than 2.55 eV above the valence-band top its energy is below zero, so it would form until it had pushed the Fermi level back.", "Only the nearest neighbours are listed, so longer bonds may be left out. HSE06 often makes so wide a gap too narrow, by a few tenths of an eV or, in the widest, by over 2 eV, so levels may lie further from one edge or both than is given, and one just inside the true gap may be missed. The edges' error also passes into the formation energies of charged states, and of those with a shallow or localised carrier."], "on_the_method": {"known_error": "Twenty donors' levels were 0.15 eV from measured ones on average, but the seven deeper than 0.1 eV were 0.4 off and the worst 1.4; formation energies were 0.5 eV off for Schottky and Frenkel pairs, nearly all in halides, and a like calculation of neutral oxygen vacancies was 0.8 eV off."}}, "run_times": {"this_property": ["Our DFT code, r²SCAN single point, 2 runs (4 atoms): 4 s (100 k-points) and 6 s (392 k-points) on 4 vCPUs (AMD EPYC).", "Our DFT code, r²SCAN single point with band energies, 2 runs (4 atoms, 100 k-points): 4 s (bands at 8 k-points) and 6 s (bands at 68 k-points) on 4 vCPUs (AMD EPYC).", "Our DFT code, HSE06 single point (4 atoms, 100 k-points): 10 s on 16 vCPUs (AMD EPYC).", "Our DFT code, r²SCAN single point with band energies (4 atoms, 196 k-points, bands at 4 k-points): 5 s on 4 vCPUs (AMD EPYC).", "Our DFT code, r²SCAN DFPT Γ-point phonons, permittivity and Born charges with their ground state (4 atoms, 100 k-points, further k-points of its own for the field's response): 23 s on 4 vCPUs (AMD EPYC).", "pydefect, finite-size charge corrections, 8 runs: 2 s each on 4 vCPUs (AMD EPYC), summing to 16 s.", "Its runs, timed or not, include those on the perfect crystal, and any on an element, but not those behind its hull of competing phases."]}}